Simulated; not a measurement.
{"formula": "Sr2IrAl2", "space_group": "R-3m", "property": "optical response and colour of a metal", "method": {"name": "r²SCAN", "program": "dft", "known_error": "In our tests on 21 metals, its reflectance near 633 nm missed the measured one by 4 percentage points in the median, but by 19 to 28 in copper, TiN and AuAl₂, and in an earlier test by 38 in VN."}, "notes": ["The spectrum is that of independent particles, without local fields or spin–orbit coupling. The free electrons' damping isn't calculated, but taken as 0.1 eV. The transitions between bands are smeared by 0.1 eV, and their lifetimes, which would smooth peaks and dips, are left out.", "A reflectance is a flat surface's at normal incidence, and the colour is that of its mirror reflection in daylight. They and ε are means over polarisations. The film is free-standing and has that mean ε, and the sunlight is AM1.5G. The sphere is far smaller than the wavelength, and a value for a range is a mean over photon energy.", "These are the figures of the magnetic order that is given, and can change much with that order. The plasma energy and colour can be far off if the moments are false.", "The lowest plasmon is taken as the first energy at which ε₁ rises through zero with an ε₂ under 2, or under 5 if that zero is sharp. The strongest peak of energy loss can lie far higher. Over 8 eV ε₁ often grazes zero, so the plasmon can be many eV wide, and another zero could have counted. Its energy hasn't been tested against measurement."], "caution": "The crystal's structure or ground state is in some doubt; see the notes after the results.", "structure": {"cell": {"a": 4.279, "c": 28.895}, "sites": [["Sr", "6c", 0, 0, 0.4284], ["Ir", "3a", 0, 0, 0], ["Al", "6c", 0, 0, 0.3147]], "relaxed_in": "r²SCAN", "starting_structure": "a calculated one from the Alexandria database"}, "values": {"unscreened_plasma_energy_of_free_electrons_eV": 3.79, "least_unscreened_plasma_energy_over_polarisations_eV": 2.21, "polarisation_of_plasmon_and_onset": "across c", "lowest_plasmon_eV": 12.02, "interband_onset_eV": null, "reflectance_percent": {"450 nm": 36, "550 nm": 50, "633 nm": 54, "650 nm": 55}, "permittivity_at_633_nm": {"ε1": -5.8, "ε2": 8.6}, "interband_ε2": {"0.5 eV": 21, "0.75 eV": 25, "1 eV": 17, "1.25 eV": 17, "1.5 eV": 11, "2 eV": 7.8, "3 eV": 5.2, "5 eV": 3.9}, "plasmonic_quality_−ε1/ε2_at_633_nm": 0.67, "colour_CIELAB": {"L*": 76, "a*": 1, "b*": 13, "C*": 14}, "sunlight_absorbed_by_an_opaque_piece_percent": 47, "daylight_through_a_10_nm_film_percent": 54, "width_of_hyperbolic_range_eV": 0.0, "absorption_of_a_small_sphere_in_water_um2_per_um3": {"400 to 700 nm": 34, "700 to 1350 nm": 9.1}, "mean_interband_ε2_from_800_to_2500_nm": 19}, "ground_state": {"method": "r²SCAN", "program": "dft", "energy_above_hull_meV_per_atom": 58, "magnetic_order": "ferromagnetic", "kind_of_order_is_decided_in_this_method": false}, "notes_on_the_results": {"notes": ["The free electrons' plasma energy is 3.79 eV (4.4 across c and 2.2 along c). The plasmon is given for light polarised across c, where the crystal conducts best. That polarisation's ε₁ first rises through zero at 4.00 eV, but with an ε₂ of 2.6 that is too damped to count as a plasmon. With such a loss a zero counts only if its width is under a fifth of its energy, and this one's width is 1.30 eV. The lowest zero that is sharp, or has little loss, is the plasmon at 12.02 eV.", "Up to 8 eV, the mean ε₂ of the transitions between bands has a local peak of 4.7 at 5.6 eV. For light polarised across c, the ε₂ of the transitions between bands is already over 1 at 0.3 eV, the lowest energy that is looked at, so no onset is given. A clear window, in which it stays under 1 just above the plasmon, is looked for only where the plasmon lies under 5 eV.", "At 633 nm, by axis, ε is −9.2 + 10i across c and 1.2 + 5.8i along c. Depending on the polarisation, it reflects 66% across c and 29% along c, a contrast of 37 points.", "Between 0.5 and 5 eV, a small sphere of it in water absorbs with its most prominent peak at 3.42 eV, where its cross-section for each volume is 65 μm² per μm³ and ε is −1.6 + 3.5i for the polarisation that absorbs most. The sphere's plasmon needs ε₁ near −3.5 and a small ε₂.", "From 1.21 eV to 4.00 eV, ε₁ is negative for one polarisation and positive for another, and that is the widest of several such stretches. But to count as hyperbolic it has to be larger in size than ε₂ in both, and no such range is 0.05 eV wide. Within that stretch it comes nearest at 2.44 eV, where ε is −3.4 + 4.8i across c and 3.3 + 5.7i along c.", "The remaining notes are on the crystal's structure and ground state.", "The magnetic order is undecided, since no order with opposed spins was tried. DFT often gives a metal weak moments that the real one lacks, so this one's may not be real."]}, "run_times": {"this_property": ["r²SCAN single point with independent-particle optics (5 atoms, 722 k-points, 361-point k-mesh for the optics, 80 bands, k·p interpolation between the k-points, spin-polarised): 65 s on 4 vCPUs (Intel Xeon)."]}}